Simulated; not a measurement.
{"formula": "Ti6Ga2Al", "space_group": "P-62m", "property": "magnetic moments under pressure", "method": {"name": "r²SCAN, from cells of slightly less and more volume with the shape and atoms relaxed, at 0 K", "program": "dft", "known_error": "In our tests of r²SCAN on three strongly magnetic metals, the net moment's fall with pressure was within 12% of the measured one in two of them, but three times too small in YFe₂, and in 29 crystals whose d ln m/d ln V was 1 or more, another meta-GGA found no magnetic order in half, and typically differed by a factor of two in the rest."}, "caution": "The crystal's structure or ground state is in some doubt; see the notes after the results.", "values": {"log_moment_slope_with_log_volume": 4.04, "hydrostatic_bulk_modulus_GPa": 113}, "structure": {"cell": {"a": 7.357, "c": 3.218}, "sites": [["Ti", "3f", 0.2835, 0, 0], ["Ti", "3g", 0.614, 0, 0.5], ["Ga", "2c", "1/3", "2/3", 0], ["Al", "1b", 0, 0, 0.5]], "relaxed_in": "r²SCAN", "starting_structure": "a calculated one from the Alexandria database"}, "ground_state": {"method": "r²SCAN", "program": "dft", "energy_above_hull_meV_per_atom": 85, "magnetic_order": "antiferromagnetic"}, "notes_on_the_results": {"notes": ["With 2% less and more volume (steps of 0.02 in ln V), and the shape and atoms relaxed, in the same magnetic order, the pressure changes by +2.35 and −2.15 GPa, which is a bulk modulus of 113 GPa. Each 1% of volume changes a by 0.22% and c by 0.57%.", "The integral of the spin density's size, which is 0.48 μB per atom, changes by −8.43% when squeezed and by +7.72% when stretched, so d ln m/d ln V is 4.04.", "The remaining notes are on the crystal's structure and ground state.", "Only some starts reach its moments, and DFT often gives such a metal moments that the real one lacks, so this one's may not be real."]}, "run_times": {"this_property": ["r²SCAN relaxation in a fixed cell, 7 runs (18 atoms, 392 k-points, spin-polarised): from 58 s (1 step) to 1.9 min (4 steps) on 16 vCPUs (Intel Xeon), summing to 10 min."]}}